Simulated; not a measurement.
{"material": "amorphous Si₇₁Sr₁₉La₁₀ oxynitride with 63% N", "nominal_atomic_percent": {"La": 4.28, "N": 36.06, "O": 21.18, "Si": 30.36, "Sr": 8.13}, "how_its_cells_were_made": "The learned potential PET-MAD-S 1.6 cooled 6 melts of about 99 atoms (starting temperature 3700 to 4300 K) at 82 to 95 K/ps, with its pressure corrected to DFT's, to 45% of their starting temperature, and then to 300 K in a few ps. VASP, in r²SCAN+rVV10 without spin, then relaxed each glass's atoms and volume at 0 K. Springs kept the hot anions from pairing. So fast a quench leaves more disorder than a real glass has, and the composition may really crystallise or unmix.", "cell": "Number 1 of 6. One cell's values scatter about the glass's.", "atoms_in_the_cell": {"La": 4, "N": 36, "O": 22, "Si": 31, "Sr": 8}, "structure": {"method": "A learned potential's quench, last relaxed in r²SCAN+rVV10 by our DFT code.", "cubic_cell_side_angstrom": 11.118, "positions_angstrom": {"La": [[5.77, 5.46, 1.46], [9.26, 4.75, 3.29], [10.87, 7.71, 5.08], [7.15, 6.53, 6.37]], "N": [[1.24, 5.72, 0.96], [0.55, 6.75, 7.41], [9.6, 1.41, 5.23], [7.6, 5.61, 11.01], [3.11, 4.16, 5.16], [5.06, 3.24, 0.67], [5.72, 1.11, 2.18], [7.62, 10.72, 6.01], [7.72, 9.76, 8.42], [6.9, 2.02, 4.68], [0.28, 5.25, 9.81], [5.61, 8.96, 9.57], [2.86, 0.95, 9.39], [10.09, 4.42, 7.28], [10.0, 3.98, 0.9], [0.39, 1.45, 7.76], [10.76, 0.06, 2.91], [10.26, 10.32, 6.9], [5.11, 2.72, 9.03], [5.2, 5.35, 9.81], [8.07, 8.52, 11.09], [5.53, 4.55, 3.87], [1.14, 0.7, 5.25], [5.42, 9.11, 6.58], [0.29, 5.63, 3.71], [1.5, 7.98, 2.9], [7.84, 6.72, 2.23], [5.42, 3.45, 6.48], [7.32, 4.49, 8.26], [6.67, 8.44, 4.24], [4.5, 6.86, 5.09], [2.85, 4.14, 10.4], [2.65, 6.78, 9.42], [7.89, 4.34, 5.57], [5.44, 0.6, 10.71], [7.81, 2.22, 7.35]], "O": [[3.11, 5.62, 2.97], [3.89, 9.05, 3.91], [8.74, 6.63, 4.61], [4.82, 6.79, 7.68], [7.37, 7.03, 8.8], [3.32, 4.75, 7.76], [5.08, 0.15, 8.03], [8.73, 8.2, 6.47], [3.34, 9.36, 1.26], [2.3, 10.71, 3.19], [8.01, 0.08, 3.26], [9.19, 2.26, 2.58], [10.13, 1.37, 0.1], [2.93, 2.27, 6.99], [1.53, 2.09, 2.91], [5.09, 7.48, 2.27], [9.98, 6.77, 0.6], [1.07, 8.98, 9.12], [7.63, 2.29, 0.47], [9.38, 8.73, 3.44], [5.59, 10.9, 4.42], [2.78, 8.32, 7.08]], "Si": [[10.92, 0.63, 6.27], [1.07, 0.63, 3.55], [7.97, 1.32, 5.88], [1.62, 7.72, 8.29], [6.93, 5.58, 9.51], [8.7, 9.74, 6.96], [10.75, 5.35, 0.32], [9.21, 2.46, 0.88], [9.45, 0.88, 3.5], [5.95, 9.87, 8.18], [4.62, 1.1, 9.37], [5.05, 7.9, 3.79], [6.41, 3.63, 5.05], [3.97, 5.88, 8.75], [1.51, 6.25, 2.66], [1.92, 5.52, 10.47], [8.53, 3.85, 7.11], [4.49, 3.79, 10.3], [8.32, 6.95, 0.61], [7.28, 8.53, 9.61], [2.7, 9.17, 2.71], [6.42, 9.8, 5.3], [6.33, 3.08, 7.9], [4.02, 5.3, 4.34], [1.97, 1.59, 8.14], [10.97, 5.46, 8.18], [4.26, 7.79, 6.55], [6.02, 1.81, 0.66], [6.57, 0.84, 3.52], [3.75, 3.68, 6.62], [8.14, 7.73, 3.54]], "Sr": [[3.86, 2.64, 2.86], [5.88, 9.76, 1.09], [3.22, 9.53, 10.11], [10.59, 9.15, 1.52], [10.3, 10.91, 9.32], [0.78, 3.45, 5.25], [1.15, 2.53, 0.48], [3.38, 10.88, 5.7]]}}, "density": {"method": "The volume that VASP's r²SCAN+rVV10 gave after the learned potential's quench.", "known_error": "It was 4% from the measured density (root mean square) in 45 oxide glasses and dense films.", "g_per_cm3": 3.61}, "thermal_conductivity": {"method": "Calculated by the harmonic theory of Allen and Feldman, in r²SCAN+rVV10 without spin, by our plane-wave PAW DFT code. That relaxed the cell's atoms again at its volume, to 0.003 eV/Å, and found its force constants by perturbation theory, at 500 eV and Γ. They were interpolated to 4×4×4 wavevectors, with the long-ranged forces of the Born charges. A mode's diffusivity sums its couplings to the others by the heat flux, and we gave that sum's delta function a Gaussian's standard deviation of 1.5 meV, which is four spacings of the lower half of the modes. The modes have Bose–Einstein statistics, and the structure is frozen at every temperature. Anharmonicity, the long free paths of sound waves, any electrons' heat and a film's interfaces are left out.", "known_error": "It usually reads low, and it failed its check on films. For about 55 bulk oxide glasses at room temperature, it gave a median 0.8 of the measured value, and 0.65 to 1.1 for eight in ten. About a quarter of those were measured as diffusivities, which we multiplied by our own heat capacities. For 19 oxide and nitride films the median was 0.8 too, but that range was 0.5 to 1.6, and it predicted the changes between one laboratory's films no better than assuming none. In–Zn and In–Ga–Zn oxides read 0.45 to 0.75, and no oxide of Hf or Zr could be checked. Other temperatures are nearly unchecked, and the cold values can be much lower still, as Si₃N₄'s was at 100 K.", "at_300_k_w_per_m_k": 0.812, "along_x_y_and_z_at_300_k_w_per_m_k": [0.894, 0.742, 0.8], "by_temperature_w_per_m_k": {"100 K": 0.347, "150 K": 0.517, "200 K": 0.645, "250 K": 0.741, "300 K": 0.812, "400 K": 0.908, "500 K": 0.966, "600 K": 1.0}}, "dielectric_response": {"method": "Perturbation theory in r²SCAN+rVV10 by our DFT code, on a shifted 2×2×2 mesh, with the ions' part from the harmonic modes at Γ. One soft mode can dominate that part in a cell.", "known_error": "These weren't themselves checked against measurements. In 356 oxide cells both constants were a median 2% above those of a method in VASP, whose static constant erred by about 25% against measured oxides. That one was 1.6 to 1.8 times too high for five of nine films with much La or Zr, and only 0.4 to 0.6 of the four highest measured constants, those of Nb₂O₅, SrTa₂O₆, LaLuO₃ and a bismuth borate.", "electronic_dielectric_constant": 3.62, "static_dielectric_constant": 9.91, "mean_born_charges_e": {"La": 3.81, "N": -2.4, "O": -2.07, "Si": 3.11, "Sr": 2.52}}, "run_times": ["r²SCAN+rVV10 relaxation, perturbation theory with a field and Allen–Feldman sums in our DFT code (101 atoms): 430 s on 16 vCPUs (AMD EPYC)."]}